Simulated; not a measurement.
{"formula": "GaAl2As3", "space_group": "Cc", "property": "orbital make-up of the electronic states", "method": {"name": "r²SCAN, with Löwdin's projections of the states", "program": "our DFT code", "known_error": "In our tests on 61 crystals, our DFT code and VASP agreed within 0.05 eV on a centre and 1 point on a share nine times in ten, but another choice of orbitals often changes a share by 10 to 60% of itself, and typically moves a centre by 0.1 eV, or by 0.3 for an early metal's d and 0.7 for a metal's p."}, "notes": ["Our DFT code projects the states on free atoms' orbitals, made orthogonal by Löwdin's method, and our own script averages over energy, so counts and shares are approximate.", "A shell's centre is the mean energy of the middle 80% of its filled states, over all its element's atoms, and its marks are the means around their 10% and 90% points. Its count includes its share of the bonds, so a formally empty shell has one too.", "Energies are from the valence-band top, and states are counted down to −17 eV. A shell may have gaps between its marks, so its centre is a mean and needn't be a level. Weight in a distant band can pull a mark far out, and the centre too.", "The shares of the highest filled and the lowest empty state are means over any states that are degenerate with them. Those within 0.3 eV can differ, since a flatter band nearby can outweigh that state.", "The rest of the states lies in shells that aren't named, such as most elements' outer s, or in no orbital, as between the atoms.", "The remaining notes are on the crystal's structure and ground state.", "The gap in r²SCAN is typically 20 to 30% too narrow, by our tests."], "structure": {"cell": {"a": 6.948, "b": 12.043, "c": 6.948, "beta": 109.41}, "sites": [["Ga", "4a", 0, 0.0831, 0], ["Al", "4a", 0.0001, 0.2499, 0.4999], ["Al", "4a", 0.4993, 0.0834, 0.4999], ["As", "4a", 0.3745, 0.4166, 0.1248], ["As", "4a", 0.3749, 0.2501, 0.6251], ["As", "4a", 0.3752, 0.0834, 0.125]], "relaxed_in": "r²SCAN", "starting_structure": "a calculated one from the Alexandria database"}, "values": {"filled_shells": {"Ga 4s": {"electrons_per_atom": 1.1, "centre_eV": -6.72, "lower_mark_eV": -11.6, "upper_mark_eV": -3.7}, "Ga 4p": {"electrons_per_atom": 1.8, "centre_eV": null, "lower_mark_eV": null, "upper_mark_eV": -1.1}, "Al 3p": {"electrons_per_atom": 1.7, "centre_eV": null, "lower_mark_eV": null, "upper_mark_eV": -1.2}, "As 4s": {"electrons_per_atom": 1.4, "centre_eV": -10.81, "lower_mark_eV": -11.8, "upper_mark_eV": -7.3}, "As 4p": {"electrons_per_atom": 3.8, "centre_eV": -2.66, "lower_mark_eV": -5.6, "upper_mark_eV": -0.9}}, "shares_within_0.3_eV_of_the_valence_band_top_percent": {"As 4p": 85, "Al 3p": 7, "Ga 4p": 5, "the rest": 2}, "shares_within_0.3_eV_of_the_conduction_band_bottom_percent": {"Al 3p": 40, "As 4s": 18, "Ga 4p": 17, "As 4p": 7, "Ga 4s": 5, "the rest": 13}, "shares_of_the_highest_filled_state_percent": {"As 4p": 89, "Al 3p": 5, "Ga 4p": 4, "the rest": 2}, "shares_of_the_lowest_empty_state_percent": {"Al 3p": 46, "As 4s": 22, "Ga 4p": 20, "the rest": 12}}, "ground_state": {"method": "r²SCAN", "program": "our DFT code", "energy_above_hull_meV_per_atom": 3, "magnetic_order": "none"}, "notes_on_the_results": {"notes": ["Part of Ga 4p lies far down, among the s bands, which pull its lower mark down to −11.0 eV, and can pull its centre too, which comes out at −4.21 eV, so neither is given as a value.", "Part of Al 3p lies far down, among the s bands, which pull its lower mark down to −11.1 eV, and can pull its centre too, which comes out at −4.42 eV, so neither is given as a value."]}, "run_times": {"this_property": ["Our DFT code, r²SCAN single point with density of states (12 atoms, 100 k-points, 900-point k-mesh for the density of states): 46 s on 16 vCPUs (AMD EPYC)."]}}